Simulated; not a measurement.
{"formula": "Tl2Mg(SeO4)2·6H2O", "space_group": "P2_1/c", "property": "orbital make-up of the electronic states", "method": {"name": "r²SCAN, with Löwdin's projections of the states", "program": "our DFT code", "known_error": "In our tests on 61 crystals, our DFT code and VASP agreed within 0.05 eV on a centre and 1 point on a share nine times in ten, but another choice of orbitals often changes a share by 10 to 60% of itself, and typically moves a centre by 0.1 eV, or by 0.3 for an early metal's d and 0.7 for a metal's p."}, "notes": ["Our DFT code projects the states on free atoms' orbitals, made orthogonal by Löwdin's method, and our own script averages over energy, so counts and shares are approximate.", "A shell's centre is the mean energy of the middle 80% of its filled states, over all its element's atoms, and its marks are the means around their 10% and 90% points. Its count includes its share of the bonds, so a formally empty shell has one too.", "What a shell has below the lowest energy that is counted, as in the 2s bands of N, O and F, is left out, so its count can be short.", "Energies are from the valence-band top, and states are counted down to −12 eV, or −17 for Tl 6s. A shell may have gaps between its marks, so its centre is a mean and needn't be a level. Weight in a distant band can pull a mark far out, and the centre too.", "The shares of the highest filled and the lowest empty state are means over any states that are degenerate with them. Those within 0.3 eV can differ, since a flatter band nearby can outweigh that state.", "The rest of the states lies in shells that aren't named, such as most elements' outer s, or in no orbital, as between the atoms. Most metals' empty p shells aren't projected on, so their neighbours' counts and shares take in part of that weight.", "These states are calculated without spin–orbit coupling, which would split Se 4p and Tl 6p.", "The remaining notes are on the crystal's structure and ground state.", "The gap in r²SCAN is typically 20 to 30% too narrow, by our tests.", "With spin–orbit coupling a gap in r²SCAN is usually too narrow, so it needn't be nearer the real one than the gap without."], "caution": "The crystal's structure or ground state is in some doubt; see the notes after the results.", "structure": {"cell": {"a": 6.299, "b": 12.543, "c": 9.35, "beta": 105.1}, "sites": [["Tl", "4e", 0.3473, 0.1558, 0.6361], ["Mg", "2a", 0, 0, 0], ["H", "4e", 0.0037, 0.1864, 0.8584], ["H", "4e", 0.0674, 0.5973, 0.7622], ["H", "4e", 0.0975, 0.1227, 0.2452], ["H", "4e", 0.3192, 0.0849, 0.2125], ["H", "4e", 0.3387, 0.5569, 0.4011], ["H", "4e", 0.3313, 0.6399, 0.5243], ["Se", "4e", 0.2671, 0.6341, 0.0904], ["O", "4e", 0.0266, 0.1111, 0.838], ["O", "4e", 0.0324, 0.677, 0.1181], ["O", "4e", 0.1656, 0.1039, 0.1658], ["O", "4e", 0.2244, 0.5658, 0.9357], ["O", "4e", 0.2911, 0.5666, 0.4919], ["O", "4e", 0.3948, 0.5554, 0.228], ["O", "4e", 0.43, 0.7364, 0.0856]], "relaxed_in": "r²SCAN", "starting_structure": "a measured one from the Crystallography Open Database"}, "values": {"filled_shells": {"Tl 6s": {"electrons_per_atom": 2.0, "centre_eV": -2.22, "lower_mark_eV": -4.0, "upper_mark_eV": -0.1}, "Tl 6p": {"electrons_per_atom": 0.4, "centre_eV": -2.29, "lower_mark_eV": -5.8, "upper_mark_eV": -1.1}, "H 1s": {"electrons_per_atom": 0.4, "centre_eV": -6.82, "lower_mark_eV": -7.8, "upper_mark_eV": -4.1}, "Se 4p": {"electrons_per_atom": 1.4, "centre_eV": -5.24, "lower_mark_eV": -6.3, "upper_mark_eV": -3.9}, "O 2p": {"electrons_per_atom": 5.0, "centre_eV": -2.88, "lower_mark_eV": -6.8, "upper_mark_eV": -0.7}}, "shares_within_0.3_eV_of_the_valence_band_top_percent": {"O 2p": 66, "Tl 6s": 32, "the rest": 2}, "shares_within_0.3_eV_of_the_conduction_band_bottom_percent": {"Tl 6p": 47, "O 2p": 23, "H 1s": 4, "Se 4p": 1, "the rest": 24}, "shares_of_the_highest_filled_state_percent": {"O 2p": 65, "Tl 6s": 33, "the rest": 1}, "shares_of_the_lowest_empty_state_percent": {"Tl 6p": 59, "O 2p": 17, "H 1s": 4, "the rest": 20}}, "ground_state": {"method": "r²SCAN", "program": "our DFT code", "energy_above_hull_meV_per_atom": 0, "magnetic_order": "none"}, "notes_on_the_results": {"notes": ["The remaining notes are on the crystal's structure and ground state.", "The ground state's band edges weren't searched for again with spin–orbit coupling, so its gap with that may be too wide."]}, "run_times": {"this_property": ["Our DFT code, r²SCAN single point with density of states (62 atoms, 36 k-points, 270-point k-mesh for the density of states): 2.0 min on 16 vCPUs (AMD EPYC)."]}}